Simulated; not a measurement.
{"formula": "ZnSiSb2", "space_group": "I-42d", "property": "point defect", "of": {"defect": "Zn vacancy"}, "method": {"name": "HSE06 supercell at one k-point, with the atoms held where r²SCAN+rVV10 left them after a search in PBEsol, and corrected for its size", "program": "VASP 6.6.1, with our DFT code for the band gap and the permittivities, and pydefect 0.10.1 for the correction"}, "notes": ["Charges from +2 to −2 were calculated, in a supercell of 48 atoms whose images lie 11.2 Å apart. There, at one mean-value k-point, away from Γ, VASP relaxed nine defect structures with PBEsol, and then, with r²SCAN+rVV10, the best at each charge that the defect held. A relaxation stops, often at its first step in the second functional, once it is predicted to gain under 4 meV more in the first or 8 meV in the second, and that gain is counted. One that runs out of steps may have up to 50 meV left. The size correction (after Kumagai and Oba) uses a static permittivity of 14.8 to 15.1 by axis.", "At a charge of 0 or above, the vacancy's holes can bond the anions around it in many ways. So further starting structures brought those anions together, or moved one towards the empty site. The most promising new structures, if any, were also relaxed in r²SCAN+rVV10, and count where it finds them clearly lower. A still lower one isn't ruled out.", "A shallow level's depth isn't the hybrid's own, since the model takes its mass and permittivity from the study in r²SCAN.", "The remaining notes are on the crystal's structure and ground state.", "Without spin–orbit coupling, a narrow gap in r²SCAN+rVV10 of a compound of Sb, Te, Hg or Tl can be too wide as well as too narrow.", "With spin–orbit coupling a gap in r²SCAN+rVV10 is usually too narrow, so it needn't be nearer the real one than the gap without."], "caution": "Some of these results are doubtful; see the notes after them.", "values": {"host_band_gap_eV": 1.18, "stable_charges": [0, -1, -2], "transition_levels": [{"charges": "0/-1", "above_valence_band_eV": 0.01, "below_conduction_band_eV": 1.16, "kind": "shallow acceptor"}, {"charges": "-1/-2", "above_valence_band_eV": 0.06, "below_conduction_band_eV": 1.12, "kind": "shallow acceptor"}]}, "structure": {"cell": {"a": 6.038, "c": 11.898}, "sites": [["Zn", "4a", 0, 0, 0], ["Si", "4b", 0, 0, 0.5], ["Sb", "8d", 0.2541, 0.25, 0.125]], "relaxed_in": "r²SCAN+rVV10", "starting_structure": "a calculated one from the Alexandria database"}, "ground_state": {"method": "r²SCAN+rVV10", "program": "our DFT code", "energy_above_hull_meV_per_atom": 40, "magnetic_order": "none"}, "notes_on_the_results": {"notes": ["VASP then ran HSE06 on two of the defect's structures and on the perfect cell, with the atoms held. Those are the states that were stable in r²SCAN or might become so, and the hybrid hasn't tested any other charge. The valence-band top is the perfect cell's highest level, moved by r²SCAN's step from its k-point to the true top, and the gap of 1.2 eV is HSE06's by our DFT code. These values leave out spin–orbit coupling, which narrows the ground state's gap by 0.19 eV.", "As the Fermi level rises through the gap, the defect's charge goes from 0 to −1, then −2. (0/−1) is shallow: no deeper state of its hole was found, and a hydrogen-like model with a calculated band mass of 0.22 free-electron masses binds it by roughly 0.014 eV. (−1/−2) is shallow: no deeper state of its hole was found, and a hydrogen-like model with a calculated band mass of 0.22 free-electron masses binds it by roughly 0.055 eV. No positive state was found to be stable in the gap.", "Counting from the valence-band top, the study from r²SCAN+rVV10's energies, in the same gap, has (0/−1) shallow, about 0.014 eV from the valence-band top by a hydrogen-like model; (−1/−2) shallow, about 0.055 eV from the valence-band top by a hydrogen-like model.", "At a charge of −2, its 4 nearest Sb (at first 2.62 Å away) move about 0.3 Å inwards.", "In HSE06 some of the charge is in a band at a charge of −1, so that state is left out.", "These further numbers aren't settled. A state at a charge of −1 isn't counted, since some of the charge is in a band. If it is counted, then by HSE06's own states, at −1 and −2, (−1/−2) lies 0.28 eV above the valence-band top. The energy of so spread a hole depends on the cell. At its one k-point, the perfect crystal's highest filled level lies 0.28 eV below the valence-band top, and the hole gains up to 0.10 eV by exchange with itself."], "on_the_method": {"known_error": "This sort of defect wasn't checked systematically, but donors' levels deeper than 0.1 eV were 0.3 eV from measured ones on average, and anion vacancies' 0.5 eV."}}, "run_times": {"this_property": ["Our DFT code, r²SCAN single point, 2 runs (8 atoms): 7 s (75 k-points) and 12 s (200 k-points) on 4 vCPUs (AMD EPYC).", "Our DFT code, r²SCAN single point with band energies, 2 runs (8 atoms, 5×5×5 k-mesh): 12 s (bands at 24 k-points) and 17 s (bands at 70 k-points) on 4 vCPUs (AMD EPYC).", "Our DFT code, HSE06 single point with band energies (8 atoms, 75 k-points, bands at 5 k-points): 73 s on 16 vCPUs (Intel Xeon).", "Our DFT code, r²SCAN single point with band energies (8 atoms, 5×5×5 k-mesh, bands at 4 k-points): 13 s on 4 vCPUs (Intel Xeon).", "Our DFT code, r²SCAN DFPT Γ-point phonons, permittivity and Born charges with their ground state (8 atoms, 5×5×5 k-mesh, 9×9×9 k-mesh for the density and further k-points of its own for the field's response): 2.8 min on 16 vCPUs (Intel Xeon).", "pydefect, finite-size charge corrections, 7 runs: 2 to 3 s each on 4 vCPUs (AMD EPYC), summing to 17 s.", "Its runs, timed or not, include those on the perfect crystal, and the semilocal search for the defect's structures."]}}